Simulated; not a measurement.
{"formula": "Ba3Mn2O8", "space_group": "R-3m", "property": "Raman spectrum", "method": {"name": "harmonic modes at Γ, from force constants by displacements in r²SCAN+U, and Raman tensors by perturbation theory in PBEsol, with Placzek's formula for a powder's areas at 532 nm and 300 K, off resonance", "program": "The DFT code, with our own scripts for the modes, their symmetries and their areas", "known_error": "In our tests on 11 magnets with a gap, ten of them with a U, half of 62 measured Raman lines were met within 1.2%, and nine in ten within 3.8%."}, "notes": ["Strongest means of largest area. Widths aren't calculated, and a narrow line may stand taller.", "At third order the DFT code takes a magnet only in a GGA without a U, whose gap is usually far too narrow, and the response may then be several times too large. So the lines' areas, the permittivity and any longitudinal frequency are unsettled, and nothing that rests on them counts as a value.", "Only a few kinds of bond are examined in naming a mode's motion, so it may also stretch others.", "Scattering by magnons is left out.", "The remaining notes are on the crystal's structure and ground state.", "In our tests on oxides, the gap in r²SCAN with a U missed measured ones by 0.5 eV on average, and was about as often too wide as too narrow.", "r²SCAN+U can choose the wrong magnetic order, or give one to a crystal that really has none."], "caution": "Some of these results are doubtful; see the notes after them.", "values": {"lines_allowed_by_symmetry": 11, "strongest_line_cm-1": null, "strongest_line_percent_of_area": null, "strongest_line_efficiency_1e-9_per_cm_per_sr": null, "total_efficiency_1e-9_per_cm_per_sr": null, "lines": [{"frequency_cm-1": 102, "symmetry": "Eg", "area_percent_of_strongest": null, "kinetic_energy_and_motion": "Ba 86%"}, {"frequency_cm-1": 102, "symmetry": "A1g", "area_percent_of_strongest": null, "kinetic_energy_and_motion": "Ba 93%"}, {"frequency_cm-1": 131, "symmetry": "Eg", "area_percent_of_strongest": null, "kinetic_energy_and_motion": "O 51%, Mn 36%; shifts MnO₄ groups"}, {"frequency_cm-1": 170, "symmetry": "A1g", "area_percent_of_strongest": null, "kinetic_energy_and_motion": "Mn 54%, O 39%; shifts MnO₄ groups"}, {"frequency_cm-1": 176, "symmetry": "Eg", "area_percent_of_strongest": null, "kinetic_energy_and_motion": "O 97%; turns MnO₄ groups"}, {"frequency_cm-1": 313, "symmetry": "Eg", "area_percent_of_strongest": null, "kinetic_energy_and_motion": "O 96%; bends MnO₄ groups"}, {"frequency_cm-1": 339, "symmetry": "Eg", "area_percent_of_strongest": null, "kinetic_energy_and_motion": "O 78%, Mn 22%; bends MnO₄ groups"}, {"frequency_cm-1": 401, "symmetry": "A1g", "area_percent_of_strongest": null, "kinetic_energy_and_motion": "O 89%; bends MnO₄ groups"}, {"frequency_cm-1": 756, "symmetry": "Eg", "area_percent_of_strongest": null, "kinetic_energy_and_motion": "O 72%, Mn 28%; stretches Mn–O antisymmetrically"}, {"frequency_cm-1": 808, "symmetry": "A1g", "area_percent_of_strongest": null, "kinetic_energy_and_motion": "O 71%, Mn 29%; stretches Mn–O antisymmetrically"}, {"frequency_cm-1": 825, "symmetry": "A1g", "area_percent_of_strongest": null, "kinetic_energy_and_motion": "O 99%; stretches Mn–O symmetrically"}], "optical_modes_by_where_symmetry_allows_them": {"Raman": "5A1g + 6Eg", "infrared": "5A2u + 6Eu", "neither Raman nor infrared": "A1u + A2g"}, "mean_electronic_permittivity_in_PBEsol": null}, "structure": {"cell": {"a": 5.718, "c": 21.442}, "sites": [["Ba", "3a", 0, 0, 0], ["Ba", "6c", 0, 0, 0.2069], ["Mn", "6c", 0, 0, 0.4071], ["O", "6c", 0, 0, 0.329], ["O", "18h", 0.1608, 0.8392, 0.5657]], "relaxed_in": "r²SCAN+U (U = 1.7 eV on Mn)", "starting_structure": "a measured one from the Crystallography Open Database"}, "ground_state": {"method": "r²SCAN+U", "program": "dft", "energy_above_hull_meV_per_atom": 0, "magnetic_order": "antiferromagnetic"}, "notes_on_the_results": {"notes": ["Those differ slightly, which adds to the error of any difference between the runs, and can by itself fail a check.", "By the unsettled areas, the line of largest area, at 313 cm⁻¹ and of symmetry Eg, has an efficiency of 960 × 10⁻⁹ per cm and steradian, and 45% of the area of all the lines. Together, they have 2122 × 10⁻⁹ per cm and steradian.", "For the three strongest lines by the unsettled areas, the sites with at least 15% of the kinetic energy are: O2 (91%) in the Eg line at 313 cm⁻¹; O2 (59%) and O1 (40%) in the A1g line at 825 cm⁻¹; O2 (44%), O1 (34%) and Mn (22%) in the Eg line at 339 cm⁻¹. An element's sites are numbered in the structure's order.", "With a least direct gap of only 1.18 eV in PBEsol, the Raman strengths are rough, and in our test a gap of 1.2 eV gave ZnO the wrong strongest line. They grow fast as a gap narrows, so any error in the gap shows in them, and a laser of 2.33 eV that is near the real gap, or above it, gives other strengths, by resonance.", "A separate calculation of its harmonic spectrum, by frozen waves, found no imaginary mode at its own wavevectors."]}, "run_times": {"this_property": ["r²SCAN+U finite-difference Γ-point phonons with their ground state (13 atoms, 108 k-points, spin-polarised): 2.8 min on 16 vCPUs (AMD EPYC).", "PBEsol single point (13 atoms, 4×4×4 k-mesh, spin-polarised): 11 s on 4 vCPUs (AMD EPYC).", "PBEsol DFPT Raman tensors and χ⁽²⁾ with their ground state (13 atoms, 4×4×4 k-mesh, 6×6×6 k-mesh for the field's response in a reduced basis, spin-polarised): 11 min on 16 vCPUs (AMD EPYC).", "PBEsol single point, 2 runs (13 atoms, spin-polarised): 9 s (4×4×4 k-mesh) and 29 s (196 k-points) on 4 vCPUs (AMD EPYC).", "PBEsol single point with band energies, 2 runs (13 atoms, 196 k-points, spin-polarised): 16 s (bands at 50 k-points) and 21 s (bands at 48 k-points) on 16 vCPUs (AMD EPYC).", "PBEsol single point with band energies (13 atoms, 196 k-points, bands at 11 k-points, spin-polarised): 33 s on 4 vCPUs (AMD EPYC).", "Together these used 4.0 vCPU-hours."]}}